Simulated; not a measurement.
{"formula": "MnTh2N3", "space_group": "Immm", "property": "electric field gradients and quadrupole couplings", "method": {"name": "r²SCAN", "program": "dft", "known_error": "In our tests on 74 crystals, none a known magnet or with a U, 83 quadrupole couplings lay typically 10% from the measured ones, but small ones can be far off, and in four salts with nearly degenerate d orbitals Fe's Mössbauer splittings were mostly 1.6 to 3 times too large."}, "notes": ["The gradients are for atoms at rest. Vzz is the tensor's principal value of largest size. A coupling is the size of eQVzz/h, for the isotope's tabulated quadrupole moment Q (Stone, IAEA, INDC(NDS)-0833, 2021). A site's number counts its element's sites in the structure's order.", "Spin–orbit coupling is left out, which can move the gradients at and beside Th. In our tests it moved some heavy elements' by next to nothing, and Bi's in Bi₂Se₃ by over half.", "We haven't compared a gradient at Th with measurement, so the known error doesn't cover it.", "The gradients are those of the magnetic state, whose order, uneven filling of the orbitals or slight distortion can give a site a gradient or an asymmetry that the structure's symmetry forbids. Where it makes a site's atoms differ, the largest is given. An NQR line leaves out the hyperfine field of that order, which would split it.", "The remaining notes are on the crystal's structure and ground state.", "r²SCAN can give a metal moments that are too large, or that the real one lacks, and can choose the wrong order."], "caution": "Some of these results are doubtful; see the notes after them.", "values": {"sites": {"Mn": {"Vzz_1e21_V_per_m2": -3.31, "asymmetry": 0.49, "Vzz_axis": "along b (towards a neighbouring N)", "isotope": "55Mn", "quadrupole_coupling_size_MHz": 26.4, "highest_NQR_line_MHz": 7.59}, "Th": {"Vzz_1e21_V_per_m2": 6.67, "asymmetry": 0.71, "isotope": "229Th", "quadrupole_coupling_size_MHz": 501, "highest_NQR_line_MHz": 139}, "N1": {"Vzz_1e21_V_per_m2": -1.49, "asymmetry": 0.23, "isotope": "14N", "quadrupole_coupling_size_MHz": 0.738, "highest_NQR_line_MHz": 0.596}, "N2": {"Vzz_1e21_V_per_m2": 1.0, "asymmetry": 0.86, "isotope": "14N", "quadrupole_coupling_size_MHz": 0.494, "highest_NQR_line_MHz": 0.477}}}, "structure": {"cell": {"a": 3.561, "b": 3.805, "c": 12.781}, "sites": [["Mn", "2a", 0, 0, 0], ["Th", "4i", 0, 0, 0.3546], ["N", "2d", 0.5, 0, 0.5], ["N", "4i", 0, 0, 0.1633]], "relaxed_in": "r²SCAN", "starting_structure": "a calculated one from the Materials Project"}, "ground_state": {"method": "r²SCAN", "program": "dft", "energy_above_hull_meV_per_atom": 0, "magnetic_order": "antiferromagnetic"}, "notes_on_the_results": {"notes": ["By Löwdin's projections, Mn's d orbitals hold 5.51 electrons, and dxy + dx²−y² − (dxz + dyz)/2 − dz² is +0.36, with z along the axis of Vzz. These counts move charge from anions to cations, so they compare only between sites with like neighbours, and to about 0.03 electron. A positive imbalance makes Vzz more positive, but uneven p orbitals, which aren't counted, often outweigh it.", "At Th, N1 and N2, a coarser mesh of k-points may change the gradient by up to a quarter, or by 0.04 × 10²¹ V/m² where it is small.", "Where the asymmetry is near 1, Vzz's sign and axis say little."]}, "run_times": {"this_property": ["r²SCAN single point with electric field gradients, 2 runs (12 atoms, spin-polarised): 25 s (540 k-points) and 44 s (1,120 k-points) on 16 vCPUs (AMD EPYC).", "r²SCAN single point (12 atoms, 540 k-points, spin-polarised): 26 s on 16 vCPUs (AMD EPYC).", "Together these used 25 vCPU-minutes."]}}